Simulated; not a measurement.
{"material": "amorphous SiO₂/largely crystalline HfO₂ with an oxide layer of 75% Gd and 25% Lu", "family": "dipole layers between amorphous silica and largely crystalline hafnia", "design": {"dopant": "Gd", "codopant": "Lu", "share": 25}, "added_cations_1e14_per_cm2": {"Gd": 5.44, "Lu": 1.81}, "method": "Learned potentials made this structure. NEP89 quenched the two films, and PET-MAD relaxed them, and then, with every mass set to 25 u, melted the middle of the stack at 5000 K, held it at 3200 K for 4.5 ps, cooled it to 1400 K in 9 ps and then to 100 K, and relaxed it. r²SCAN in VASP at 420 eV (PAW, Γ point, dipole correction) then relaxed it for up to 12 steps, towards 0.12 eV/Å. Atoms tagged 0 stayed where the potentials put them, and those tagged 2 moved as one body. A threshold shift is the vacuum step of a blank, which is the same stack with a layer of HfO₂, less this stack's. The learned potential is poor for open 4f shells, so it melted Y in place of Gd, and only the DFT relaxation tells the two apart. There Gd is trivalent, with its 4f electrons held in the core, so their levels are left out of the gap. Our DFT code has no PAW file of Eu, Gd or Yb with 4f in the core, so VASP calculated these cells. The undoped ones are our DFT code's.", "check_against_measurements": "This method missed its check: for six elements, differences between mean shifts were 0.32 V off, where 0.25 was allowed and predicting no change gives 0.44. That supports a large change's direction, and not its size. The other quantities are unchecked. Measured with Gd alone, in other stacks: about −0.35 V from a cap of unknown dose, though +0.11 V without the gate's silicon overlayer (Caraveo-Frescas et al., Applied Physics Letters, 2012). No measured shift was compared for Lu.", "limits": "There is no silicon channel, gate metal or fixed charge, and the layer was put at the interface by hand. The potentials have no explicit long-range electrostatics. PET-MAD's energies favour large dipoles more than r²SCAN's do, so it probably exaggerates differences between layers. The slab's free faces can set its gap. The melt's height is fixed by an assumed volume for each oxide, which the added thickness mostly repeats.", "note": "This is one small glass. Its step scatters from glass to glass by 0.6 to 1.2 V, depending on the layer, so only the mean of many is a prediction. A state's shares are of its weight inside VASP's PAW spheres, and another division would give other shares.", "zero_of_the_shifts": "The blank only adds HfO₂ to HfO₂, which should shift nothing, yet its vacuum step lies 0.26 ± 0.05 V from that of the stack with no layer, for an unknown cause. So the zero of these shifts is unsure by about that much, and those from the blank were mostly more negative than the measured ones.", "threshold_shift_of_all_cells_V": {"mean": -0.464, "standard_error": 0.085, "cells": 128, "mean_from_the_stack_with_no_layer": -0.2}, "r2SCAN": {"vacuum_step_hafnia_less_silica_eV": -0.973, "slab_gap_eV": 4.29, "highest_filled_state_shares": {"O": 0.95, "Si": 0.0, "Hf": 0.05, "Gd": 0.0, "Lu": 0.0}, "lowest_empty_state_shares": {"O": 0.24, "Si": 0.0, "Hf": 0.75, "Gd": 0.01, "Lu": 0.0}, "threshold_shift_V": -0.586, "largest_force_left_eV_per_angstrom": 1.012, "dopants": {"Gd": {"effective_coordination_number": 5.18, "oxygen_bond_angstrom": 2.293, "share_of_its_oxygens_on_Si": 0.32, "share_of_its_oxygens_on_Hf": 0.68}, "Lu": {"effective_coordination_number": 5.06, "oxygen_bond_angstrom": 2.173, "share_of_its_oxygens_on_Si": 0.45, "share_of_its_oxygens_on_Hf": 0.36}}, "Si_O_Si_bridges": 43, "oxygens_on_one_Si": 10, "O_O_bonds": 0}, "structure_from_the_learned_potentials": {"cell_angstrom": [10.5, 10.5, 29.0], "elements": "O O Si O O O O Si Si O O Si O O O Si O O Si Si Si O O Si O O O Si O O Si Si O O O O O Si Si O O O Si Si O O Si O O Si O O O O O O O O O Si O Si Si O O O O Si Si O O Si O Hf O Hf O Hf Hf O O Hf Hf O O O O Hf O O O O O O O Hf O Hf O Hf O Hf O O Hf O O Hf O O O Hf O Hf O O O O O Hf O O O Hf O O O O Hf Hf O Hf Hf Hf O O O Hf O O O O O Hf Gd O O Gd Gd O O O Gd O O Gd Gd Lu Lu O O O O O", "tags": "01110100010100111001001000001100110001001010111011101010000110101111011111221112112122221122211211111212211122222222111112111212122112122221122211111111111111111111", "positions_angstrom": [[2.293, 9.936, 7.028], [8.024, 0.49, 9.631], [7.943, 0.884, 13.047], [8.881, 7.517, 12.76], [10.026, 10.475, 7.233], [0.363, 5.794, 12.089], [7.614, 9.796, 5.924], [3.198, 8.731, 6.434], [0.568, 2.601, 8.501], [6.5, 1.457, 13.549], [9.346, 1.275, 5.136], [4.335, 10.017, 11.194], [1.461, 1.271, 8.509], [9.196, 4.045, 5.268], [5.452, 6.225, 10.611], [6.638, 5.88, 9.57], [7.835, 5.294, 18.287], [6.15, 9.936, 8.08], [1.002, 10.329, 7.928], [9.904, 6.389, 13.276], [3.392, 6.002, 7.31], [3.493, 7.612, 7.587], [0.529, 7.133, 14.232], [0.441, 7.893, 5.634], [5.853, 1.203, 6.118], [0.282, 7.858, 7.275], [1.754, 5.787, 7.376], [6.083, 5.442, 6.576], [7.704, 9.86, 12.513], [2.927, 10.469, 10.516], [0.398, 6.431, 8.086], [9.341, 2.633, 6.057], [9.161, 5.179, 14.071], [5.561, 0.266, 10.501], [2.081, 8.043, 5.362], [0.166, 2.857, 6.959], [4.703, 9.292, 5.952], [2.888, 4.333, 9.617], [6.062, 10.117, 6.464], [10.09, 9.16, 5.052], [2.501, 5.729, 10.447], [6.029, 2.026, 8.579], [5.02, 7.109, 11.926], [9.2, 10.286, 5.828], [1.016, 9.374, 9.268], [1.443, 3.815, 9.071], [1.298, 9.738, 10.88], [9.614, 5.577, 7.49], [10.477, 0.34, 10.909], [4.922, 1.177, 13.808], [9.796, 2.428, 9.505], [6.267, 6.156, 8.018], [6.296, 7.593, 12.813], [4.55, 5.86, 6.109], [3.435, 3.27, 10.666], [10.116, 6.56, 5.122], [7.469, 5.895, 5.802], [5.995, 3.833, 6.579], [8.076, 2.392, 7.037], [6.47, 0.571, 9.206], [1.627, 10.16, 12.503], [9.087, 5.544, 5.913], [9.221, 1.245, 10.442], [3.85, 4.76, 8.28], [1.462, 8.06, 11.404], [3.874, 6.495, 12.888], [7.972, 5.377, 10.087], [1.168, 6.537, 10.886], [6.465, 2.39, 7.061], [8.501, 1.813, 11.812], [0.195, 6.608, 9.629], [7.628, 8.419, 13.266], [5.032, 1.692, 18.71], [7.734, 8.225, 16.794], [4.686, 0.521, 21.938], [8.178, 1.783, 23.517], [9.391, 7.068, 16.406], [1.174, 5.242, 19.597], [6.011, 1.758, 20.25], [6.424, 2.934, 23.946], [6.291, 6.754, 16.336], [4.339, 6.124, 16.644], [9.924, 4.368, 22.415], [9.728, 4.906, 20.201], [4.686, 5.771, 21.933], [9.931, 0.492, 23.891], [1.175, 0.526, 21.934], [4.68, 7.03, 23.514], [3.056, 9.329, 20.223], [1.414, 4.48, 15.145], [9.934, 8.184, 23.944], [8.182, 8.499, 22.131], [4.683, 8.498, 22.126], [6.336, 10.019, 20.332], [2.996, 2.134, 16.962], [4.679, 1.783, 23.517], [4.844, 4.578, 17.931], [4.841, 5.372, 19.748], [9.964, 9.74, 20.226], [1.417, 3.307, 17.015], [7.41, 3.249, 16.58], [1.176, 1.784, 23.516], [2.986, 4.667, 20.286], [1.175, 3.25, 22.125], [1.178, 7.034, 23.511], [1.944, 5.258, 17.625], [4.425, 4.522, 15.397], [2.982, 0.13, 16.641], [6.435, 0.493, 23.889], [4.678, 3.245, 22.122], [2.928, 5.741, 23.876], [9.931, 9.62, 22.418], [8.174, 5.776, 21.934], [2.927, 4.364, 22.412], [8.176, 3.249, 22.126], [1.17, 5.774, 21.931], [8.548, 7.964, 18.903], [6.173, 6.959, 20.038], [8.793, 10.024, 17.286], [0.769, 6.18, 16.147], [1.889, 9.86, 15.183], [2.928, 8.181, 23.942], [6.294, 3.936, 20.312], [4.893, 8.704, 19.24], [0.935, 7.19, 19.12], [6.429, 5.741, 23.89], [4.104, 6.924, 18.601], [6.428, 8.183, 23.948], [8.163, 10.014, 19.234], [6.434, 9.616, 22.42], [8.186, 0.526, 21.936], [1.213, 9.1, 19.44], [8.104, 6.36, 19.866], [6.427, 4.368, 22.417], [4.663, 0.814, 15.357], [9.926, 2.935, 23.944], [2.928, 0.492, 23.885], [8.18, 7.031, 23.518], [2.927, 2.932, 23.942], [3.976, 9.337, 17.614], [9.985, 4.502, 16.716], [1.181, 8.5, 22.12], [9.925, 5.742, 23.886], [2.932, 9.616, 22.417], [5.264, 2.775, 16.755], [1.26, 10.147, 17.758], [0.306, 1.964, 16.001], [3.086, 4.47, 13.684], [10.265, 10.432, 15.78], [7.724, 8.757, 14.84], [1.316, 3.077, 12.908], [4.365, 10.486, 12.785], [8.87, 3.377, 18.463], [4.361, 8.428, 11.243], [0.65, 3.294, 18.828], [10.182, 3.125, 14.209], [2.318, 8.372, 13.661], [7.979, 5.21, 16.096], [2.503, 1.765, 11.911], [6.492, 9.182, 18.047], [7.804, 1.566, 19.314], [9.079, 1.043, 14.183], [4.002, 2.436, 13.352], [2.723, 6.961, 15.678]]}, "structure_after_r2SCAN": {"cell_angstrom": [10.5, 10.5, 29.0], "elements": "O O Si O O O O Si Si O O Si O O O Si O O Si Si Si O O Si O O O Si O O Si Si O O O O O Si Si O O O Si Si O O Si O O Si O O O O O O O O O Si O Si Si O O O O Si Si O O Si O Hf O Hf O Hf Hf O O Hf Hf O O O O Hf O O O O O O O Hf O Hf O Hf O Hf O O Hf O O Hf O O O Hf O Hf O O O O O Hf O O O Hf O O O O Hf Hf O Hf Hf Hf O O O Hf O O O O O Hf Gd O O Gd Gd O O O Gd O O Gd Gd Lu Lu O O O O O", "tags": "01110100010100111001001000001100110001001010111011101010000110101111011111221112112122221122211211111212211122222222111112111212122112122221122211111111111111111111", "positions_angstrom": [[2.293, 9.936, 7.028], [8.041, 0.486, 9.594], [7.985, 1.014, 12.988], [9.054, 7.669, 12.591], [10.026, 10.475, 7.233], [0.524, 5.872, 12.117], [7.614, 9.796, 5.924], [3.198, 8.731, 6.434], [0.568, 2.601, 8.501], [6.515, 1.527, 13.468], [9.346, 1.275, 5.136], [4.374, 10.04, 11.163], [1.461, 1.271, 8.509], [9.196, 4.045, 5.268], [5.666, 6.241, 10.642], [6.69, 5.698, 9.521], [8.038, 5.446, 18.177], [6.15, 9.936, 8.08], [1.002, 10.329, 7.928], [10.043, 6.568, 13.234], [3.392, 6.002, 7.31], [3.493, 7.612, 7.587], [0.642, 7.328, 14.195], [0.441, 7.893, 5.634], [5.853, 1.203, 6.118], [0.282, 7.858, 7.275], [1.754, 5.787, 7.376], [6.083, 5.442, 6.576], [7.819, 9.987, 12.446], [2.958, 10.488, 10.51], [0.398, 6.431, 8.086], [9.341, 2.633, 6.057], [9.238, 5.411, 14.032], [5.59, 0.331, 10.511], [2.081, 8.043, 5.362], [0.166, 2.857, 6.959], [4.703, 9.292, 5.952], [2.906, 4.332, 9.616], [6.062, 10.117, 6.464], [10.09, 9.16, 5.052], [2.581, 5.752, 10.428], [6.029, 2.026, 8.579], [5.194, 7.194, 11.881], [9.2, 10.286, 5.828], [1.037, 9.376, 9.258], [1.463, 3.804, 9.083], [1.318, 9.78, 10.862], [9.614, 5.577, 7.49], [10.47, 0.357, 10.849], [4.956, 1.179, 13.751], [9.786, 2.458, 9.468], [6.267, 6.156, 8.018], [6.457, 7.741, 12.752], [4.55, 5.86, 6.109], [3.471, 3.301, 10.688], [10.116, 6.56, 5.122], [7.469, 5.895, 5.802], [5.995, 3.833, 6.579], [8.076, 2.392, 7.037], [6.484, 0.581, 9.198], [1.608, 10.252, 12.477], [9.087, 5.544, 5.913], [9.218, 1.275, 10.398], [3.85, 4.76, 8.28], [1.583, 8.119, 11.362], [4.06, 6.598, 12.856], [7.959, 4.99, 9.904], [1.273, 6.595, 10.869], [6.465, 2.39, 7.061], [8.509, 1.915, 11.73], [0.255, 6.605, 9.64], [7.811, 8.543, 13.18], [5.159, 1.862, 18.609], [7.935, 8.349, 16.73], [4.855, 0.684, 21.8], [8.347, 1.946, 23.379], [9.586, 7.193, 16.388], [1.347, 5.378, 19.5], [6.141, 1.893, 20.137], [6.593, 3.097, 23.808], [6.471, 6.893, 16.223], [4.537, 6.251, 16.513], [10.093, 4.532, 22.276], [9.902, 5.057, 20.096], [4.854, 5.934, 21.794], [10.1, 0.655, 23.753], [1.343, 0.689, 21.795], [4.849, 7.193, 23.376], [3.218, 9.472, 20.123], [1.568, 4.621, 15.042], [10.102, 8.347, 23.806], [8.35, 8.662, 21.992], [4.852, 8.661, 21.987], [6.478, 10.168, 20.21], [3.129, 2.295, 16.849], [4.848, 1.946, 23.379], [5.037, 4.728, 17.79], [5.017, 5.513, 19.61], [10.104, 9.901, 20.122], [1.554, 3.447, 16.895], [7.595, 3.404, 16.446], [1.344, 1.946, 23.377], [3.167, 4.818, 20.164], [1.344, 3.413, 21.986], [1.346, 7.197, 23.372], [2.062, 5.395, 17.532], [4.575, 4.653, 15.265], [3.088, 0.275, 16.627], [6.603, 0.656, 23.75], [4.847, 3.408, 21.984], [3.096, 5.904, 23.738], [10.1, 9.784, 22.279], [8.342, 5.939, 21.795], [3.095, 4.527, 22.273], [8.344, 3.412, 21.988], [1.338, 5.937, 21.792], [8.727, 8.11, 18.815], [6.353, 7.076, 19.91], [8.932, 10.153, 17.191], [0.929, 6.312, 16.07], [2.063, 9.99, 15.145], [3.097, 8.344, 23.804], [6.456, 4.081, 20.184], [5.057, 8.838, 19.131], [1.142, 7.33, 19.098], [6.598, 5.904, 23.752], [4.289, 7.057, 18.463], [6.597, 8.346, 23.809], [8.304, 10.151, 19.133], [6.602, 9.779, 22.281], [8.355, 0.688, 21.797], [1.359, 9.245, 19.39], [8.283, 6.506, 19.755], [6.596, 4.531, 22.278], [4.757, 0.853, 15.309], [10.094, 3.098, 23.806], [3.097, 0.655, 23.746], [8.348, 7.194, 23.38], [3.096, 3.096, 23.804], [4.158, 9.508, 17.542], [10.139, 4.618, 16.547], [1.349, 8.664, 21.982], [10.093, 5.905, 23.748], [3.1, 9.78, 22.279], [5.427, 2.894, 16.594], [1.398, 10.277, 17.711], [0.431, 2.081, 15.928], [3.206, 4.546, 13.541], [10.382, 10.527, 15.621], [8.008, 8.848, 14.752], [1.361, 3.135, 12.882], [4.41, 10.42, 12.788], [9.024, 3.478, 18.376], [4.507, 8.454, 11.114], [0.808, 3.442, 18.711], [10.205, 3.306, 14.185], [2.511, 8.494, 13.637], [8.135, 5.357, 16.027], [2.478, 1.806, 11.899], [6.669, 9.262, 17.968], [7.917, 1.68, 19.183], [9.114, 1.213, 14.122], [4.009, 2.411, 13.287], [2.886, 7.09, 15.596]]}, "run_times": ["melt and quench of 2 cells with the learned potential PET-MAD, 64 runs (164 atoms): 1,991 to 5,593 s each on 4 vCPUs (AMD EPYC, Intel Xeon).", "r²SCAN relaxation in VASP, 128 runs (164 atoms): 2,190 to 6,919 s each on 16 vCPUs (AMD EPYC, Intel Xeon).", "a step, with no result as it stopped with an error, 8 runs: 3,705 to 4,633 s each on 16 vCPUs (AMD EPYC, Intel Xeon)."]}